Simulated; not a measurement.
{"formula": "BiInSe3", "space_group": "R3m", "property": "point defect", "of": {"defect": "Se on In's site"}, "method": {"name": "HSE06 supercell at one k-point, with the atoms held where r²SCAN+rVV10 left them after a search in PBEsol, and corrected for its size", "program": "VASP 6.6.1, with our DFT code for the band gap and the permittivities, our DFT code for the step to the valence-band top, and pydefect 0.10.1 for the correction", "known_error": "This sort of defect wasn't checked systematically, but donors' levels deeper than 0.1 eV were 0.3 eV from measured ones on average, and anion vacancies' 0.5 eV. Any check of this hybrid's levels against measurement, here or in the notes, used r²SCAN's step from the supercell's highest filled level to the valence-band top. None was repeated with the hybrid's own step, which is used here. That step is calculated in our DFT code, and is taken to be the same in VASP."}, "notes": ["Charges from +3 to −3 were calculated, in a supercell of 50 atoms whose images lie 10.7 Å apart. There, at one mean-value k-point, away from Γ, VASP relaxed 26 defect structures with PBEsol, and then, with r²SCAN+rVV10, the best at each charge that the defect held. A relaxation stops, often at its first step in the second functional, once it is predicted to gain under 4 meV more in the first or 8 meV in the second, and that gain is counted. One that runs out of steps may have up to 50 meV left. The size correction (after Kumagai and Oba) uses a static permittivity of 13 to 53 by axis.", "Only the nearest neighbours are listed, so longer bonds may be left out.", "The remaining notes are on the crystal's structure and ground state.", "The ground state's two gaps alone don't show whether spin–orbit coupling has inverted the bands.", "Without spin–orbit coupling, the gap in r²SCAN+rVV10 of a compound of Pb, Bi or Po can be far wider than the real one, as it is in PbTe and Bi₂Te₃.", "With spin–orbit coupling a gap in r²SCAN+rVV10 is usually too narrow, unless the bands are inverted, so it needn't be nearer the real one than the gap without."], "caution": "Some of these results are doubtful; see the notes after them.", "structure": {"cell": {"a": 4.046, "c": 28.743}, "sites": [["Bi", "3a", 0, 0, 0], ["In", "3a", 0, 0, 0.2021], ["Se", "3a", 0, 0, 0.3886], ["Se", "3a", 0, 0, 0.5968], ["Se", "3a", 0, 0, 0.8232]], "relaxed_in": "r²SCAN+rVV10", "starting_structure": "a calculated one from the Materials Project"}, "values": {"host_band_gap_eV": 1.22, "stable_charges": [1, -1], "further_charges_may_be_stable": true, "transition_levels": [{"charges": "+1/-1", "above_valence_band_eV": 0.62, "below_conduction_band_eV": 0.6}]}, "ground_state": {"method": "r²SCAN+rVV10", "program": "our DFT code", "energy_above_hull_meV_per_atom": 4, "magnetic_order": "none"}, "notes_on_the_results": {"notes": ["VASP then ran HSE06 on four of the defect's structures and on the perfect cell, with the atoms held. Those are the states that were stable in r²SCAN or might become so, and the hybrid hasn't tested any other charge. The valence-band top is the perfect cell's highest level, moved by HSE06's own step from its k-point to the true top, and the gap of 1.2 eV is HSE06's by our DFT code. These values leave out spin–orbit coupling, which narrows the ground state's gap by 0.51 eV. The step from the perfect cell's highest filled level to the valence-band top is 0.18 eV, by two HSE06 runs in our DFT code on r²SCAN+rVV10's structures: the perfect supercell at its one k-point, and the crystal's own cell on a k-mesh. Having only one k-point shifts that level, usually downwards through the exact exchange, and counting the step from it cancels that error.", "As the Fermi level rises through the gap, the defect's charge goes from +1 to −1. (+1/−1) lies 0.62 eV above the valence-band top and 0.60 eV below the conduction-band bottom. It takes more than one electron at once, but there the charge 0 lies 0.09 eV higher, so near that a negative U isn't shown.", "Counting from the valence-band top, the study from r²SCAN+rVV10's energies, in the same gap, has (+1/−1) at 0.59 eV.", "At a charge of +1, it has 6 Se at 2.52 to 2.99 Å, where In had 6 Se at 2.68 to 2.93 Å. At a charge of −1, it has 3 Se at 2.56 to 2.60 Å, where In had 6 Se at 2.68 to 2.93 Å (of which 3 Se are now 3.80 to 3.84 Å away), and lies 1.2 Å off the site.", "Not every starting structure settled in the search for a distortion that traps a hole at a charge of −1, so a lower state at a charge of 0 may have been missed."]}, "run_times": {"this_property": ["Our DFT code, r²SCAN single point, 2 runs (5 atoms): 8 s (100 k-points) and 16 s (392 k-points) on 4 vCPUs (AMD EPYC).", "Our DFT code, r²SCAN single point with band energies, 3 runs (5 atoms): from 7 s (144 k-points, bands at 4 k-points) to 13 s (100 k-points, bands at 33 k-points) on 4 vCPUs (AMD EPYC), summing to 32 s.", "Our DFT code, HSE06 single point with band energies (5 atoms, 121 k-points, bands at 7 k-points): 2.3 min on 16 vCPUs (AMD EPYC).", "Our DFT code, r²SCAN DFPT Γ-point phonons, permittivity and Born charges with their ground state (5 atoms, 200 k-points, further k-points of its own for the field's response): 36 s on 16 vCPUs (AMD EPYC).", "pydefect, finite-size charge corrections, 29 runs: 1 to 3 s each on 4 vCPUs (AMD EPYC), summing to 54 s.", "Our DFT code, HSE06 single point of the perfect supercell for the step to the valence-band top (50 atoms, 1 k-point): 28 s on 16 vCPUs (Intel Xeon).", "Our DFT code, HSE06 single point with band edges for the step to the valence-band top (5 atoms, 147 k-points): 22 s on 16 vCPUs (Intel Xeon).", "Its runs, timed or not, include those on the perfect crystal, and the semilocal search for the defect's structures."]}}